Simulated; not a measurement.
{"formula": "(C2H10N2)Br2", "space_group": "C2/m", "property": "effective masses", "method": {"name": "r²SCAN+rVV10 without spin–orbit coupling or phonons, as the bare bands' conductivity masses, averaged over each edge's carriers at 300 K", "program": "The DFT code and BoltzTraP2 26.3.1"}, "notes": ["A carrier's mass is the harmonic mean over directions.", "The distance to the next band is the least at one k-point, among the states within 0.1 eV of the edge.", "Coordinates of k are in the reciprocal axes of the conventional cell.", "The remaining notes are on the crystal's structure and ground state.", "In a crystal of molecules, the gap in r²SCAN+rVV10 was typically 35 to 45% narrower than by G₀W₀ in our tests."], "caution": "Some of these results are doubtful; see the notes after them.", "values": {"electron_mass_mₑ": 0.59, "electron_masses_by_direction_mₑ": {"along c": 0.42, "along b": 0.46, "normal to the bc plane": 2.1}, "electron_density_of_states_mass_mₑ": 1.0, "effective_density_of_conduction_states_at_300_K_per_cm3": 2.7e+19, "conduction_bottom_at": "near k = (0.5, 0, 0)", "distance_to_the_next_conduction_band_eV": 0.39, "hole_mass_mₑ": 5.6, "hole_masses_by_direction_mₑ": {"at 5° from a": 4.4, "along b": 5.8, "at 5° from the normal to the ab plane": 7.3}, "hole_density_of_states_mass_mₑ": 10, "effective_density_of_valence_states_at_300_K_per_cm3": 8.4e+20, "valence_top_at": "near k = (0, 0.18, 0)", "distance_to_the_next_valence_band_eV": 0.0}, "structure": {"cell": {"a": 15.102, "b": 4.742, "c": 4.768, "beta": 101.08}, "sites": [["C", "4i", 0.0283, 0, 0.1498], ["H", "4i", 0.1654, 0, 0.3338], ["H", "8j", 0.0154, 0.1875, 0.2683], ["H", "8j", 0.1421, 0.1753, 0.0248], ["N", "4i", 0.1254, 0, 0.1342], ["Br", "4i", 0.3485, 0, 0.328]], "relaxed_in": "r²SCAN+rVV10", "starting_structure": "a measured one from the Crystallography Open Database"}, "ground_state": {"method": "r²SCAN+rVV10", "program": "dft", "energy_above_hull_meV_per_atom": 79, "magnetic_order": "none"}, "notes_on_the_results": {"on_the_method": {"known_error": "We have no test on crystals of molecules or on bands as narrow as its holes', whose masses depend strongly on the functional, and whose real carriers often hop as small polarons."}}, "run_times": {"this_property": ["r²SCAN+rVV10 single point with band energies, 5 runs (16 atoms, 60 k-points): from 6 s (bands at 95 k-points) to 10 s (bands at 320 k-points) on 16 vCPUs (AMD EPYC), summing to 36 s.", "r²SCAN+rVV10 single point with band energies (16 atoms, 60 k-points, bands at 2 k-points): 9 s on 4 vCPUs (AMD EPYC).", "BoltzTraP2, band interpolation and Boltzmann transport (16 atoms, 7 bands, 614 irreducible k-points): 12 s on 4 vCPUs (AMD EPYC).", "Together these used 11 vCPU-minutes."]}}